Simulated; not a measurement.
{"formula": "MnInCr2O6", "space_group": "P1", "property": "spontaneous polarisation and its reversal", "method": {"name": "r²SCAN+U (U = 1.7 eV on Mn and 1 eV on Cr), with a search for a non-polar structure from which the Berry phase could be followed, at 0 K", "program": "The DFT code, with our own scripts for that search", "known_error": "The search can miss a real ferroelectric, as in our tests it did NaNO₂, which reverses by turning its groups."}, "notes": ["The remaining notes are on the crystal's structure and ground state.", "In our tests on oxides, the gap in r²SCAN with a U missed measured ones by 0.5 eV on average, and was about as often too wide as too narrow.", "r²SCAN+U can choose the wrong magnetic order, or give one to a crystal that really has none."], "values": {"spontaneous_polarisation_μC_per_cm2": null, "switching_barrier_upper_bound_meV_per_atom": null, "polar_well_depth_upper_bound_meV_per_atom": null, "ideal_switching_field_upper_bound_MV_per_cm": null}, "structure": {"cell": {"a": 5.104, "b": 5.131, "c": 5.41, "alpha": 62.08, "beta": 63.43, "gamma": 61.38}, "sites": [["Mn", "1a", 0, 0, 0], ["In", "1a", 0.491, 0.4871, 0.5351], ["Cr", "1a", 0.2044, 0.2034, 0.3921], ["Cr", "1a", 0.6962, 0.6982, 0.908], ["O", "1a", 0.0674, 0.4019, 0.7084], ["O", "1a", 0.2999, 0.9269, 0.1764], ["O", "1a", 0.4313, 0.8316, 0.6691], ["O", "1a", 0.5749, 0.3242, 0.1839], ["O", "1a", 0.8312, 0.0683, 0.6983], ["O", "1a", 0.9254, 0.5991, 0.182]], "relaxed_in": "r²SCAN+U (U = 1.7 eV on Mn and 1 eV on Cr)", "starting_structure": "a calculated one from the Alexandria database"}, "ground_state": {"method": "r²SCAN+U", "program": "dft", "energy_above_hull_meV_per_atom": 69, "magnetic_order": "antiferromagnetic"}, "notes_on_the_results": {"notes": ["No polarisation is given. It would be the change from a non-polar structure that lies halfway between the crystal and a copy with its whole polarisation reversed. No such structure was found in the crystal's own cell that the atoms could reach by moving directly, without colliding. A non-polar structure that leads to no such copy may still lie nearby. Each atom is taken straight to a nearby place of its kind in the reversed copy, so routes on which a group turns far, and most on which layers slide, aren't tried. Nor are those in which spins turn over, or electrons hop between atoms."]}}